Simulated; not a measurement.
{"formula": "Y2Mg2Ru", "space_group": "I4/mmm", "property": "Mössbauer parameters", "of": {"nucleus": "99Ru"}, "method": {"name": "r²SCAN", "program": "dft", "known_error": "In our tests its isomer shifts missed 11 measured ones by 0.06 mm/s on average, of a range of 1.9."}, "notes": ["The parameters are for atoms at rest. Velocities are for the γ ray of 89.4 keV. The coupling is eQVzz, for the excited level's tabulated quadrupole moment Q of +231 mb (Stone, IAEA, INDC(NDS)-0833, 2021).", "The isomer shift is against Ru metal, from the density at the nucleus by a straight line that is fitted to the measured shifts of 11 sites. Four of those are complex ions, which we calculated in salts of our own choice. We haven't compared this nucleus's calculated couplings with measured ones."], "structure": {"cell": {"a": 3.432, "c": 20.249}, "sites": [["Y", "4e", 0, 0, 0.4191], ["Mg", "4e", 0, 0, 0.2035], ["Ru", "2a", 0, 0, 0]], "relaxed_in": "r²SCAN", "starting_structure": "a calculated one from the Open Quantum Materials Database"}, "values": {"sites": {"Ru": {"isomer_shift_mm_per_s": -0.04, "quadrupole_coupling_mm_per_s": 0.42, "Vzz_1e21_V_per_m2": 5.48, "asymmetry": 0, "Vzz_axis": "along c"}}}, "ground_state": {"method": "r²SCAN", "program": "dft", "energy_above_hull_meV_per_atom": 0, "magnetic_order": "none"}, "notes_on_the_results": {"notes": ["By Löwdin's projections, Ru's d orbitals hold 7.52 electrons, and dxy + dx²−y² − (dxz + dyz)/2 − dz² is −0.09, with z along the axis of Vzz. These counts move charge from anions to cations, so they compare only between sites with like neighbours, and to about 0.03 electron. A positive imbalance makes Vzz more positive, but uneven p orbitals, which aren't counted, often outweigh it."]}, "run_times": {"this_property": ["r²SCAN single point with electric field gradients, 2 runs (5 atoms): 15 s (1,600 k-points) and 29 s (3,456 k-points) on 4 vCPUs (AMD EPYC).", "r²SCAN single point (5 atoms, 800 k-points): 11 s on 4 vCPUs (AMD EPYC).", "Together these used 3.7 vCPU-minutes."]}}